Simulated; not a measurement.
{"film": "amorphous In–Ga oxide (In:Ga = 2:1)", "defect": "one added O", "series": "Added O atoms in amorphous In–Ga oxide (In:Ga = 2:1), from site to site", "method": "Plane-wave PAW DFT in our DFT code, at the one k-point (¼, ¼, ¼) and at the film's own fixed lattice. r²SCAN found the structures, with the middle of a smooth cutoff at 330 eV in the searches and then at 540 eV. HSE06, DD-PBE0 and HISS are single points at those structures, at 510 eV. DD-PBE0 has 1/ε∞ = 0.259 of exact exchange, by the film's calculated ε∞, and HISS is a double range-separated hybrid. An even number of electrons was relaxed without spin, and then tested for a lower magnetic state in r²SCAN, but in the hybrids only at a peroxide's saddles with a narrow gap. \"HSE06, relaxed\" is no single point, but has each structure converged again in HSE06. At each charge DFT relaxed starting structures about the site. Where a first round of those gave a form of the wanted sort, with an even number of electrons, a learned potential proposed more. The lowest form of that sort was taken, which needn't be the lowest in the cell. Where hops were searched, it then settled, step by step, into any lower minimum that it reaches with its charge kept, either over less than 0.2 eV or, if that minimum is no hop away, by a way no higher than its lowest hop. The film wasn't annealed about it. At −2 the added O is an oxide ion like the rest, and is taken to be the one that is left over when all O are matched to the perfect film's sites by the least movement. At 0 two O are bonded, as a peroxide. The first starts lay within about 3.5 Å of the chosen O, and were followed wherever they relaxed to. The charge −1, which has one hole within 4.2 Å of the added O, was searched from their forms. A single hole counts as trapped if two atoms have at least 0.45 of its spin in r²SCAN, by Hirshfeld's moments. r²SCAN tends to spread a hole, and to distort the film too little about it. It may find none where a hybrid would, and the hybrids' single points may bind one too weakly. That, or a missed form, would make the correlation energy U too low. So a hole was also relaxed in HSE06 directly, with the metals pushed back from one O near the defect, and the spin set there. It began from r²SCAN's lowest minimum, or from the form with no hole, and r²SCAN's starts may include its result. In \"HSE06, relaxed\", levels and comparisons between sites take the lower of the two forms, unless that hole went over 4.2 Å away. Where it's over 0.1 eV the lower, those comparisons leave out the other methods' values that involve this charge, as a film's means always do. They leave out those values in every method where HSE06's hole didn't stay at the defect, and r²SCAN's lies over 0.2 eV above one that spread or went elsewhere. A formation energy has the Fermi level at the same method's conduction edge, counts O from ½O₂ at rest, and has Kumagai and Oba's correction for a charge's images. A level (q/q′) is the Fermi level at which those charges' lowest forms tie. Unless they say otherwise, levels are counted from the same method's conduction edge in the perfect cell, with its atoms at rest, so a positive one is in the band. The valence edge is that cell's highest filled level, and a level under it means that the holes would rather be in the band. Two charges' forms may lie at different places, and what is calculated from both then includes the energy of that move. The edges are from a 2×2×2 mesh through Γ. Electrons that spread over more than a quarter of the atoms are the band's, and give no value. Atoms' charges and spins, lengths and harmonic wavenumbers are r²SCAN's, the last with all but the defect's own atoms held. A free energy adds the ideal gases, those atoms' modes and an O₂'s spin states, less the chosen O's three modes for each O of the film that those atoms include or replace, and no other change in the film's vibrations or edges. To see whether the glass itself had relaxed, each of r²SCAN's forms was undone and relaxed, which can miss a gain. A form one hop away wasn't, and may include one. It's the end of a hop that was recorded, and others may end lower. In, Ga and Zn count as bonded to O, F or N within 2.65, 2.35 and 2.5 Å, and to Cl within 0.35 more. Two anions are bonded within 2.1 Å, or 2.3 with Cl. A metal's count of O leaves out an added O₂. Its bond to O is broken or made if it passes that length by 0.15 Å on both sides. Coordinates are in Å from the middle of the defect's anions, or from the O that has most of a lone hole, as are a form's distances to the chosen site and to other forms. The film's change leaves out any atom that is added or taken out, with its bonds.", "film's_making": "The film is modelled by 8 cubic, periodic and stoichiometric cells of 180 atoms, with no surface and no hydrogen of their own. A learned potential cooled each from a melt, at 10 K/ps from 1,900 to 700 K, at no pressure. r²SCAN relaxed the cells to zero pressure, though a cube keeps a shear stress of about 1 GPa, and aged them: it put a vacancy (neutral, and +2) or a proton at each O, or a hydride beside each metal atom, relaxed, undid that and relaxed again, and kept any form that was over 0.04 eV lower with no O–O or metal–metal bond. A wider search can still find lower ones. A sputtered or ALD film isn't made so, and its structure may differ.", "known_errors": "At 30 sites of ten such defects in three compositions, r²SCAN's search was repeated with up to twice the starts and other random shakes. Of their 55 forms, 51 kept their energy within 0.05 eV. The other four differed by 0.3 to 0.5 eV (20 to 35% of r²SCAN's mean gap), two each way, so a search can miss a lower form. In cells four times as large, relaxed again in r²SCAN at the lower cutoff and with no new search, 55 formation energies moved by 0.13 eV, and 39 levels by 0.12 (root mean squares; both about 9% of that gap). Those of charged added O, of two holes and of two trapped electrons moved by up to 0.5. At the same structures, 16 r²SCAN levels differed in VASP by 0.04 eV, and 47 formation energies by 0.08 (root mean squares; 3 and 6% of that gap). From each method's conduction edge, 27 two-electron levels of added O, and of N, F or Cl in an O's place, lay on average 0.60 eV higher in r²SCAN than in the RPA with G₀W₀'s edge, and 0.42 higher in HSE06 (20 and 14% of G₀W₀'s gap). DD-PBE0's and HISS's differed from the RPA's by 2 and 4% of it (root mean squares).", "lab_check": "No energy or level of this defect in an amorphous film was compared with a measurement, so those and their trends with composition are unchecked. We found no sound measured energy of a peroxide of In, Ga or Zn. In crystals, the enthalpies of making Li₂O₂, SrO₂ and BaO₂ from their metals' oxides and O₂ were compared with measured ones, at 298 K and with r²SCAN's harmonic modes. HSE06's were too high by 0.29 eV for each added O (a root mean square; 49% of their size), which misses our bar of 0.2 eV, DD-PBE0's by 49%, HISS's by 41% and r²SCAN's by 27%. HSE06's changes between metals were off by 17% of the measured changes, within our bar of 50%. HSE06's gap of amorphous InGaZnO₄ is 21% under measured ones, and DD-PBE0's and HISS's are 8 to 9% over.", "cell": {"atoms": "In48 Ga24 O108", "side_Å": 13.2, "film's_density_g/cm³": 6.44}, "site": "cell 5, site 170, an O that was chosen at random, apart from its cell's others, though its defect then led to a lower form of the cell", "cell's_gap_eV": {"r²SCAN": 1.45, "HSE06": 2.44, "DD-PBE0": 3.22, "HISS": 3.37, "HSE06, relaxed": 2.48}, "calculated_static_permittivity_in_the_correction": 14.8, "charges": [{"charge": "0", "starting_structures": "49", "it_is": "a peroxide ion", "bonds": ["O–O at 1.474 Å"], "its_anions": [{"atom": "O", "its_metals_(and_how_many_O_each_has)": "Ga at 1.92 Å (5 O), In at 2.18 Å (5 O)", "Bader_charge_e": -0.72}, {"atom": "O", "its_metals_(and_how_many_O_each_has)": "In at 2.15 Å (5 O), In at 2.26 Å (6 O)", "Bader_charge_e": -0.71}], "from_the_chosen_site_Å": 3.86, "film's_change": {"furthest_move": "O by 1.32 Å", "move_over_0.5_Å": "5 O, 2 Ga and 1 In", "bonds_broken": "7 In–O and 1 Ga–O", "bonds_made": "3 In–O and 3 Ga–O"}, "atoms_within_3.5_Å_xyz": "O -0.61 0.32 -0.27; O 0.61 -0.32 0.27; Ga -1.16 1.42 1.20; In 1.96 -0.04 -1.38; In -1.46 -1.04 -1.75; O -1.33 -2.29 0.22; In 0.92 -2.43 0.99; O -0.05 1.03 2.65; O 0.33 -0.59 -2.77; O 1.89 1.96 -1.02; O -0.12 2.89 0.36; O -2.46 0.13 1.70; Ga -1.83 -1.55 1.96; O 2.61 -1.79 -0.29; Ga 1.77 2.73 0.91; In 0.21 3.02 -1.73", "its_own_atoms'_wavenumbers_cm⁻¹": [894, 573, 452, 336, 273, 216], "formation_energy_eV": {"r²SCAN": 0.73, "HSE06": 0.9, "DD-PBE0": 0.89, "HISS": 0.82, "HSE06, relaxed": 0.88}, "to_add_for_a_free_energy_eV": {"against": "0.2 bar of O₂", "100 °C": 0.37}}, {"charge": "−1", "starting_structures": "17, of which 2 trapped their charge on other atoms", "its_anions": [{"atom": "O", "its_metals_(and_how_many_O_each_has)": "In at 2.14 Å (5 O), In at 2.15 Å (7 O), In at 2.25 Å (7 O)", "Bader_charge_e": -1.01, "spin": 0.49}], "atoms_with_at_least_0.1_of_the_hole's_spin": [{"atom": "O", "its_metals_(and_how_many_O_each_has)": "In at 2.14 Å (5 O), In at 2.15 Å (7 O), In at 2.25 Å (7 O)", "Bader_charge_e": -1.01, "spin": 0.49, "is_the_defect's_own_atom": true}, {"atom": "O", "its_metals_(and_how_many_O_each_has)": "In at 2.06 Å (5 O), In at 2.10 Å (5 O), In at 2.15 Å (7 O)", "Bader_charge_e": -1.09, "spin": 0.38, "from_the_first_Å": 2.27, "is_the_defect's_own_atom": false}], "from_the_chosen_site_Å": 4.86, "film's_change": {"furthest_move": "O by 3.17 Å", "move_over_0.5_Å": "5 O, 2 In and 1 Ga", "bonds_broken": "7 In–O and 2 Ga–O", "bonds_made": "3 In–O and 4 Ga–O"}, "atoms_within_3.5_Å_xyz": "O 0.00 0.00 0.00; In 1.71 0.95 -0.87; In -1.01 0.92 1.66; In -1.46 -1.56 -0.69; O -1.03 0.07 -2.02; O 0.56 -0.35 2.57; O 0.46 -2.65 -0.20; In 1.67 -1.69 1.33; O -2.74 -0.01 0.60; O 2.80 -0.02 0.68; O 0.61 2.55 -1.58; O 0.75 2.29 1.97; O -1.91 2.47 0.07; In -1.32 2.10 -1.97; O 1.91 -0.04 -2.63", "formation_energy_eV": {"r²SCAN": 0.35, "HSE06": 0.57, "DD-PBE0": 0.22, "HISS": 0.11, "HSE06, relaxed": 0.53}, "of_which_the_images'_correction_in_r²SCAN_eV": 0.08, "the_hole_as_it_relaxed_in_HSE06_directly,_with_that_method's_lengths_and_spins": {"its_anions": [{"atom": "O", "its_metals_(and_how_many_O_each_has)": "In at 2.14 Å (5 O), In at 2.16 Å (7 O), In at 2.26 Å (7 O)", "spin": 0.56}], "atoms_with_at_least_0.1_of_the_hole's_spin": [{"atom": "O", "its_metals_(and_how_many_O_each_has)": "In at 2.14 Å (5 O), In at 2.16 Å (7 O), In at 2.26 Å (7 O)", "spin": 0.56, "is_the_defect's_own_atom": true}, {"atom": "O", "its_metals_(and_how_many_O_each_has)": "In at 2.04 Å (5 O), In at 2.10 Å (5 O), In at 2.14 Å (7 O)", "spin": 0.36, "from_the_first_Å": 2.22, "is_the_defect's_own_atom": false}], "from_the_chosen_site_Å": 4.86, "from_the_other_charges'_forms_Å": {"0": 6.5, "−2": 0.2}, "film's_change": {"furthest_move": "O by 3.16 Å", "move_over_0.5_Å": "5 O, 2 In and 1 Ga", "bonds_broken": "7 In–O and 2 Ga–O", "bonds_made": "3 In–O and 4 Ga–O"}, "formation_energy_eV": {"HSE06, relaxed": 0.53}}}, {"charge": "−2", "starting_structures": "40", "it_is": "an oxide ion", "its_anions": [{"atom": "O", "its_metals_(and_how_many_O_each_has)": "In at 2.12 Å (7 O), In at 2.12 Å (5 O), In at 2.18 Å (7 O), In at 2.39 Å (7 O)", "Bader_charge_e": -1.3}], "from_the_chosen_site_Å": 4.76, "film's_change": {"furthest_move": "O by 3.15 Å", "move_over_0.5_Å": "5 O, 2 In and 2 Ga", "bonds_broken": "8 In–O and 1 Ga–O", "bonds_made": "4 In–O and 4 Ga–O"}, "atoms_within_3.5_Å_xyz": "O 0.00 0.00 0.00; In -1.01 1.02 1.56; In 1.58 1.11 -0.87; In -1.46 -1.40 -0.81; In 1.50 -1.43 1.18; O 0.44 -2.59 -0.32; O 0.53 -0.17 2.63; O -1.56 0.11 -2.36; O 2.79 0.16 0.60; O -2.81 0.17 0.52; O 0.71 2.45 1.84; O 0.46 2.66 -1.69; O 1.69 0.21 -2.71; O -1.99 2.64 -0.06; In -1.44 2.16 -2.10", "its_own_atoms'_wavenumbers_cm⁻¹": [515, 488, 334], "formation_energy_eV": {"r²SCAN": -0.6, "HSE06": -0.69, "DD-PBE0": -1.39, "HISS": -1.64, "HSE06, relaxed": -0.76}, "of_which_the_images'_correction_in_r²SCAN_eV": 0.33, "to_add_for_a_free_energy_eV": {"against": "0.2 bar of O₂"}}], "between_the_charges'_forms_in_r²SCAN_Å": {"0 and −1": 6.5, "0 and −2": 6.3, "−1 and −2": 0.2}, "levels_from_the_conduction_edge_eV": {"(0/−2)": {"r²SCAN": -0.67, "HSE06": -0.8, "DD-PBE0": -1.14, "HISS": -1.23, "HSE06, relaxed": -0.82}, "(0/−1)": {"r²SCAN": -0.38, "HSE06": -0.33, "DD-PBE0": -0.67, "HISS": -0.71, "HSE06, relaxed": -0.35}, "(−1/−2)": {"r²SCAN": -0.95, "HSE06": -1.26, "DD-PBE0": -1.61, "HISS": -1.75, "HSE06, relaxed": -1.29}}, "those_levels_over_the_valence_edge_eV": {"(0/−2)": {"r²SCAN": 0.79, "HSE06": 1.64, "DD-PBE0": 2.08, "HISS": 2.14, "HSE06, relaxed": 1.66}, "(0/−1)": {"r²SCAN": 1.07, "HSE06": 2.1, "DD-PBE0": 2.55, "HISS": 2.66, "HSE06, relaxed": 2.13}, "(−1/−2)": {"r²SCAN": 0.5, "HSE06": 1.18, "DD-PBE0": 1.61, "HISS": 1.62, "HSE06, relaxed": 1.19}}, "correlation_energy_U,_the_second_electron's_level_less_the_first's_eV": {"r²SCAN": -0.56, "HSE06": -0.93, "DD-PBE0": -0.94, "HISS": -1.03, "HSE06, relaxed": -0.93}, "stablest_of_these_charges_at_the_conduction_edge,_before_any_hop": {"r²SCAN": "−2", "HSE06": "−2", "DD-PBE0": "−2", "HISS": "−2", "HSE06, relaxed": "−2"}, "those_methods_agree_on_it": true, "notes": ["Adding this defect and undoing it lowered the cell by 0.06 eV in r²SCAN, so the search began again from the lower cell, in which the chosen O may have moved, and all values are counted from that.", "At charge 0, a lower form was kept from the search before that. Its film's change may include the difference between the two cells.", "At charge −2, a lower form was kept from the search before that. Its film's change may include the difference between the two cells."], "note_on_the_runs": "A run of rough relaxations has up to four, with the time of all and the steps of the longest.", "run_times": ["rough r²SCAN relaxations of a search, in our DFT code, 81 runs (180 to 181 atoms): 66 to 1,647 s each on 4 vCPUs (AMD EPYC, Intel Xeon).", "relaxations with a learned potential, and not DFT, 4 runs (181 atoms): 5 to 10 s each on one shared H100.", "r²SCAN relaxation and single point, in our DFT code, 8 runs (180 to 181 atoms): 257 to 1,433 s each on 8 vCPUs (AMD EPYC, Intel Xeon).", "single points in HSE06, DD-PBE0, HISS, with the search for lower states, in our DFT code, 5 runs (180 to 181 atoms): 39 to 152 s each on one H100.", "HSE06 relaxation and single point, in our DFT code, 7 runs (180 to 181 atoms): 24 to 63 s each on one H100.", "r²SCAN force constants by finite differences, in our DFT code, 3 runs (180 to 181 atoms): 254 to 548 s each on 8 vCPUs (AMD EPYC, Intel Xeon).", "the molecule O₂ in each method, in our DFT code (2 atoms): 82 s on one H200.", "rough r²SCAN relaxations of a search, in our DFT code (180 atoms): 73 s on 8 vCPUs (AMD EPYC).", "single points in r²SCAN, HSE06, DD-PBE0, HISS, with the search for lower states, in our DFT code (180 atoms): 153 s on one H100.", "single points in HSE06, with the search for lower states, in our DFT code (180 atoms): 45 s on one H100."]}